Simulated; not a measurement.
{"formula": "GaSb", "space_group": "P6_3mc", "property": "Seebeck coefficient against doping and temperature", "of": {"carriers": "electrons"}, "method": {"name": "Boltzmann equation at a constant relaxation time, on r²SCAN's bands with spin–orbit coupling and without rVV10", "program": "The DFT code and BoltzTraP2 26.3.1", "known_error": "In our tests on 18 doped crystals with gaps under 1 eV in r²SCAN, it missed 76 measured coefficients by 24 μV/K in the median, and nine in ten by under 100."}, "notes": ["The undoped values hang on the gap, and the coefficient above all on the assumption that electrons and holes have the same relaxation time. At 300 K they hold only for a perfect crystal, since a real one's defects can outnumber so few carriers.", "Each mass is that of one parabolic band with as many electrons and the same conductivity or Seebeck coefficient. Those are of the electrons alone, and count the undoped crystal's own among them.", "The values without an axis are for grains of all orientations side by side.", "While one sign of carrier conducts, the coefficient depends on how the relaxation time changes with energy, and not on its length. The second set of values has scattering in proportion to the density of states, which in doped crystals missed measurements by more, nearly always falling short, and sometimes had the wrong sign.", "Doping only moves the Fermi level in the static crystal's bands, which is crude at 10²¹ per cm³. Phonon drag and polarons are left out, and whether the crystal can be so doped or so heated isn't calculated.", "The remaining notes are on the crystal's structure and ground state.", "The ground state's two gaps alone don't show whether spin–orbit coupling has inverted the bands.", "With spin–orbit coupling a gap in r²SCAN+rVV10 is usually too narrow, unless the bands are inverted, so it needn't be nearer the real one than the gap without."], "caution": "Some of these results are doubtful; see the notes after them.", "values": {"net_doping_per_cm3": [1e+18, 1e+19, 1e+20, 1e+21], "seebeck_coefficient_microvolt_per_K": {"300 K": [-292, -119, -75, null], "600 K": [-248, -218, -143, -81], "900 K": [-187, -272, -208, -116]}, "seebeck_coefficient_with_scattering_by_density_of_states_microvolt_per_K": {"300 K": [-250, -82, 43, null], "600 K": [-215, -141, 3, -5], "900 K": [-149, -160, -39, 0]}, "seebeck_coefficient_by_axis_microvolt_per_K": {"a": {"300 K": [-290, -117, -58, null], "600 K": [-255, -207, -122, -88], "900 K": [-193, -259, -191, -123]}, "c": {"300 K": [-316, -153, null, null], "600 K": [-180, -329, -225, -65], "900 K": [-157, -342, -269, -98]}}, "conductivity_over_relaxation_time_1e18_per_ohm_m_s": {"300 K": [0.21, 2.1, 17, null], "600 K": [0.38, 2.0, 16, 100], "900 K": [1.2, 2.1, 14, 99]}, "conductivity_over_relaxation_time_by_axis_1e18_per_ohm_m_s": {"a": {"300 K": [0.31, 3.0, 22, null], "600 K": [0.52, 2.8, 19, 110], "900 K": [1.5, 2.7, 17, 110]}, "c": {"300 K": [0.03, 0.36, null, null], "600 K": [0.11, 0.53, 9.6, 95], "900 K": [0.62, 0.99, 9.3, 85]}}, "undoped_seebeck_coefficient_microvolt_per_K": {"300 K": -121, "600 K": -157, "900 K": -164}, "undoped_seebeck_coefficient_with_scattering_by_density_of_states_microvolt_per_K": {"300 K": -67, "600 K": -169, "900 K": -142}, "undoped_seebeck_coefficient_by_axis_microvolt_per_K": {"a": {"300 K": -146, "600 K": -178, "900 K": -174}, "c": {"300 K": 175, "600 K": null, "900 K": null}}, "undoped_conductivity_over_relaxation_time_1e18_per_ohm_m_s": {"300 K": 0.012, "600 K": 0.29, "900 K": 1.2}, "undoped_conductivity_over_relaxation_time_by_axis_1e18_per_ohm_m_s": {"a": {"300 K": 0.016, "600 K": 0.39, "900 K": 1.5}, "c": {"300 K": 0.0027, "600 K": 0.096, "900 K": 0.61}}, "undoped_carriers_of_each_sign_per_cm3": {"300 K": 3.3e+16, "600 K": 9.9e+17, "900 K": 4.9e+18}, "fermi_level_above_the_conduction_band_bottom_eV": {"300 K": [-0.02, 0.07, 0.29, null], "600 K": [-0.08, 0.04, 0.24, 0.49], "900 K": [-0.09, -0.02, 0.18, 0.46]}, "conductivity_mass_in_electron_masses": {"300 K": [0.13, 0.13, 0.16, null], "600 K": [0.14, 0.14, 0.18, 0.27], "900 K": [0.17, 0.17, 0.2, 0.28]}, "seebeck_mass_in_electron_masses": {"300 K": [0.21, 0.21, 0.56, null], "600 K": [0.25, 0.27, 0.61, 1.4], "900 K": [0.43, 0.45, 0.74, 1.4]}, "highest_power_factor_over_relaxation_time_1e10_W_per_m_K2_s": {"300 K": 21, "600 K": 68, "900 K": 130}, "doping_at_that_power_factor_per_cm3": {"300 K": 3e+20, "600 K": 1e+21, "900 K": 1e+21}, "seebeck_coefficient_at_that_power_factor_microvolt_per_K": {"300 K": -66, "600 K": -81, "900 K": -116}, "with_a_coefficient_of_at_least_100_microvolt_per_K": {"highest_power_factor_over_relaxation_time_1e10_W_per_m_K2_s": {"300 K": 3.1, "600 K": 67}, "doping_at_that_power_factor_per_cm3": {"300 K": 9e+18, "600 K": 6e+20}, "seebeck_coefficient_at_that_power_factor_microvolt_per_K": {"300 K": -124, "600 K": -100}}, "gap_of_these_bands_eV": 0.22}, "structure": {"cell": {"a": 4.301, "c": 7.094}, "sites": [["Ga", "2b", "1/3", "2/3", 0], ["Sb", "2b", "1/3", "2/3", 0.3737]], "relaxed_in": "r²SCAN+rVV10", "starting_structure": "a calculated one from the Materials Project"}, "ground_state": {"method": "r²SCAN+rVV10", "program": "dft", "energy_above_hull_meV_per_atom": 12, "magnetic_order": "none"}, "notes_on_the_results": {"notes": ["The undoped crystal's own electrons and holes change the coefficient by 10 μV/K or more up to 10¹⁸ per cm³ at 600 K and up to 10¹⁹ at 900 K, and the second set's often at heavier doping and lower temperature too. Those values hang on the gap, and on giving electrons and holes the same relaxation time. r²SCAN usually makes a gap too narrow. HSE06 gives these bands a gap of 0.50 eV.", "The bands have a gap of 0.22 eV, against a gap of 0.45 eV without spin–orbit coupling.", "Within 0.3 eV of their bottom, the conduction bands have minima at Γ (one valley), at Γ (one valley, 0.07 eV higher) and at a point near k = (0.49, 0, 0.38) (6 valleys, 0.30 eV higher). Here k is in the reciprocal axes of the conventional cell. Valleys with a barrier of under 15 meV between them count as one. Where two bands cross, the interpolation can make the crossing look like a valley.", "The sums count the calculated bands' states within 1.2 eV of the band edges, with BoltzTraP2's limit on the Fermi function's argument (fd._FD_XMAX) set to 60. For the second set, our script finds the mean squared velocity at each energy in bins of 0.005 meV, on up to eight randomly shifted k-meshes.", "BoltzTraP2 interpolated the bands from 144 k-points that symmetry leaves distinct, and misses further points near the edges by about 2 meV. As a check, the sums were repeated with those further points in the interpolation, and on a coarser mesh of the interpolated bands, each time with other random shifts. That changes the given tables of Seebeck coefficients and conductivities by 10% or less, with a coefficient's size taken as at least 86 μV/K and at most 500. Any that it changes by over 10%, or doesn't give, is null, as is an axis's coefficient wherever its conductivity is. So is any mass or power factor that rests on one, or itself changes by over 10%, or whose best doping isn't settled.", "A Seebeck coefficient is also null where the Fermi level would lie over 0.5 eV beyond the gap, which wasn't calculated.", "The highest power factor is sought among the dopings of 10¹⁷ to 10²¹ per cm³ that give the coefficient the carriers' own sign, and leave the Fermi level within 0.5 eV of the gap. At 600 and 900 K it is still rising at one of those limits. At 300 and 600 K its coefficient is under 100 μV/K in size, so the carriers' own conduction of heat would leave a poor thermoelectric.", "The remaining notes are on the crystal's structure and ground state.", "The crystal lies 12 meV per atom above another structure of this formula, one from the Materials Project in space group F-43m.", "In r²SCAN+rVV10, a gap as narrow as this crystal's is often half the real one, or less."]}, "run_times": {"this_property": ["r²SCAN single point, 2 runs (4 atoms): 6 s (108 k-points) and 9 s (486 k-points) on 4 vCPUs.", "r²SCAN single point with band energies, 2 runs (4 atoms, 245 k-points): 7 s (bands at 15 k-points) and 12 s (bands at 112 k-points) on 4 vCPUs (Intel Xeon).", "r²SCAN+SOC single point with band energies, 3 runs (4 atoms, 196 k-points): from 14 s (bands at 15 k-points) to 19 s (bands at 48 k-points) on 4 vCPUs (AMD EPYC), summing to 47 s.", "r²SCAN+SOC single point with band energies (4 atoms, 196 k-points, bands at 94 k-points): 10 s on 16 vCPUs (AMD EPYC).", "BoltzTraP2, band interpolation and Boltzmann transport, 3 runs (4 atoms, 10 bands): from 47 s to 64 s (both of those: 144 irreducible k-points) on 4 vCPUs (AMD EPYC), summing to 2.7 min.", "BoltzTraP2, band interpolation and search for valleys (4 atoms, 10 bands, 144 irreducible k-points): 25 s on 4 vCPUs (AMD EPYC).", "Together these used 20 vCPU-minutes."]}}